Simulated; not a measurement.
{"material": "amorphous SiO₂/largely crystalline HfO₂ with an oxide layer of 50% Ge and 50% Sr", "family": "dipole layers between amorphous silica and largely crystalline hafnia", "design": {"dopant": "Ge", "codopant": "Sr", "share": 50}, "added_cations_1e14_per_cm2": {"Ge": 3.63, "Sr": 3.63}, "method": "Learned potentials made this structure. NEP89 quenched the two films, and PET-MAD relaxed them, and then, with every mass set to 25 u, melted the middle of the stack at 5000 K, held it at 3200 K for 4.5 ps, cooled it to 1400 K in 9 ps and then to 100 K, and relaxed it. r²SCAN at 500 eV (PAW, Γ point, dipole correction) then relaxed it for up to 12 steps, towards 0.12 eV/Å. Atoms tagged 0 stayed where the potentials put them, and those tagged 2 moved as one body. The undoped stacks' and crystalline oxides' values were calculated beforehand in the DFT code, with the same PAW files. A threshold shift is the vacuum step of a blank, which is the same stack with a layer of HfO₂, less this stack's.", "check_against_measurements": "This method missed its check: for six elements, differences between mean shifts were 0.32 V off, where 0.25 was allowed and predicting no change gives 0.44. That supports a large change's direction, and not its size. The other quantities are unchecked. No measured shift was compared for Ge. Measured with Sr alone, in other stacks: the most negative of five caps of unknown dose (Kirsch et al., Applied Physics Letters, 2008), whose shifts were 0.25 to 0.6 V in size (Sivasubramani et al., VLSI Symposium 2007).", "limits": "There is no silicon channel, gate metal or fixed charge, and the layer was put at the interface by hand. The potentials have no explicit long-range electrostatics. PET-MAD's energies favour large dipoles more than r²SCAN's do, so it probably exaggerates differences between layers. The slab's free faces can set its gap. The melt's height is fixed by an assumed volume for each oxide, which the added thickness mostly repeats.", "note": "This is one small glass. Its step scatters from glass to glass by 0.6 to 1.2 V, depending on the layer, so only the mean of many is a prediction. A state's shares are as the DFT code divides it among the atoms, and another division would give other shares.", "zero_of_the_shifts": "The blank only adds HfO₂ to HfO₂, which should shift nothing, yet its vacuum step lies 0.26 ± 0.05 V from that of the stack with no layer, for an unknown cause. So the zero of these shifts is unsure by about that much, and those from the blank were mostly more negative than the measured ones.", "threshold_shift_of_all_cells_V": {"mean": -0.64, "standard_error": 0.074, "cells": 128, "mean_from_the_stack_with_no_layer": -0.375}, "r2SCAN": {"vacuum_step_hafnia_less_silica_eV": -1.07, "slab_gap_eV": 4.092, "highest_filled_state_shares": {"Si": 0.0, "O": 0.96, "Hf": 0.04, "Ge": 0.0, "Sr": 0.0}, "lowest_empty_state_shares": {"Si": 0.02, "O": 0.63, "Hf": 0.05, "Ge": 0.26, "Sr": 0.04}, "threshold_shift_V": -1.072, "largest_force_left_eV_per_angstrom": 0.047, "dopants": {"Ge": {"effective_coordination_number": 3.94, "oxygen_bond_angstrom": 1.754, "share_of_its_oxygens_on_Si": 0.31, "share_of_its_oxygens_on_Hf": 0.46}, "Sr": {"effective_coordination_number": 5.46, "oxygen_bond_angstrom": 2.552, "share_of_its_oxygens_on_Si": 0.33, "share_of_its_oxygens_on_Hf": 0.56}}, "Si_O_Si_bridges": 44, "oxygens_on_one_Si": 8, "O_O_bonds": 0}, "structure_from_the_learned_potentials": {"cell_angstrom": [10.5, 10.5, 29.0], "elements": "Si Si O O O Si O Si Si O O Si O O Si O O O O O O Si O O Si Si Si Si O O O Si O O O O Si O Si O O O O O Si O O O Si O O Si O Si O O Si O O O Si O Si O O O O O Si O Si O Hf O Hf O O O O O O O O O Hf Hf Hf Hf O O O O O O O Hf Hf Hf O O O O O Hf Hf O O O O Hf O Hf O O O Hf O Hf Hf O Hf O O Hf O O O O Hf Hf Hf O Hf O O O O O Hf O Hf O O O O O O O Ge Sr O Sr O O O O Ge Ge Ge Sr O O O Sr", "tags": "11010011101110000100101101000010011000100000001101111100010111110011101111111111112121212122211211222122222122221212212212121221212111212111122211111111111111111111", "positions_angstrom": [[0.775, 4.766, 12.744], [5.655, 7.483, 9.448], [6.332, 1.3, 5.151], [4.124, 2.677, 18.212], [5.314, 8.679, 8.358], [4.929, 1.329, 6.004], [4.559, 1.802, 11.855], [7.88, 3.678, 10.526], [1.099, 0.085, 12.592], [9.841, 3.925, 6.878], [6.308, 3.394, 10.806], [8.635, 0.978, 12.075], [4.336, 4.502, 12.006], [1.359, 10.039, 5.397], [8.41, 9.022, 7.345], [3.289, 8.158, 5.578], [5.456, 6.79, 6.374], [8.22, 5.07, 11.275], [3.045, 9.826, 7.59], [9.927, 9.384, 6.916], [4.066, 4.582, 14.594], [8.284, 3.799, 7.339], [2.849, 2.565, 10.023], [0.871, 3.718, 11.491], [10.483, 0.13, 6.042], [8.717, 6.377, 12.126], [7.74, 1.018, 5.925], [6.879, 6.454, 7.068], [4.402, 2.863, 6.084], [0.426, 1.409, 6.913], [2.074, 5.122, 9.736], [3.821, 6.833, 6.357], [3.861, 0.31, 5.314], [9.455, 3.683, 16.392], [0.376, 3.869, 14.038], [8.003, 7.577, 6.74], [0.567, 2.962, 7.304], [3.082, 6.84, 7.835], [1.572, 3.579, 10.038], [7.867, 2.301, 6.912], [8.279, 9.181, 8.937], [9.19, 0.723, 5.171], [6.716, 6.516, 8.688], [3.444, 5.372, 5.73], [4.472, 10.071, 8.364], [1.948, 3.514, 6.73], [7.843, 10.235, 11.308], [4.133, 0.141, 9.849], [2.856, 9.693, 5.96], [10.235, 5.968, 12.528], [8.604, 2.348, 11.146], [3.365, 5.754, 9.002], [6.392, 8.226, 10.686], [5.093, 3.374, 14.959], [8.104, 3.951, 8.931], [0.556, 2.949, 8.922], [3.469, 4.04, 6.68], [2.252, 0.637, 11.634], [7.447, 10.14, 6.707], [5.964, 3.175, 13.571], [5.329, 3.215, 12.056], [1.318, 0.482, 14.214], [3.774, 5.45, 13.197], [2.175, 5.521, 13.026], [3.98, 4.497, 8.185], [5.157, 0.792, 7.538], [4.4, 6.584, 9.963], [10.198, 0.472, 11.989], [3.453, 1.276, 10.796], [7.414, 4.981, 6.644], [7.931, 8.851, 10.489], [8.863, 7.704, 11.138], [7.586, 6.425, 19.747], [1.504, 8.971, 12.858], [7.528, 1.121, 19.651], [3.36, 0.09, 17.334], [9.51, 7.866, 20.128], [6.036, 7.767, 16.14], [7.763, 7.73, 18.202], [0.638, 2.547, 18.271], [5.859, 5.279, 19.923], [9.372, 2.583, 20.181], [2.392, 9.559, 23.841], [5.918, 7.819, 20.101], [2.389, 2.874, 22.315], [2.344, 3.905, 18.424], [5.889, 8.123, 22.321], [9.374, 9.14, 18.514], [4.14, 6.72, 21.835], [5.885, 2.573, 20.153], [9.391, 9.555, 23.846], [7.639, 9.242, 22.028], [2.389, 1.498, 23.788], [2.031, 4.233, 16.384], [7.821, 10.284, 17.989], [4.142, 0.209, 23.412], [2.389, 9.194, 18.524], [9.364, 3.834, 18.563], [2.39, 6.749, 23.79], [0.64, 9.242, 22.025], [0.643, 6.721, 21.834], [9.32, 0.104, 19.967], [0.64, 3.992, 22.022], [5.89, 2.875, 22.315], [7.641, 0.208, 23.414], [2.387, 4.307, 23.842], [7.638, 6.722, 21.834], [4.191, 5.218, 18.048], [4.139, 1.471, 21.831], [7.64, 5.458, 23.414], [0.642, 1.47, 21.83], [9.39, 2.874, 22.315], [9.333, 5.326, 20.05], [5.891, 4.303, 23.844], [5.682, 0.083, 19.319], [4.139, 5.458, 23.416], [7.641, 1.47, 21.831], [6.14, 8.928, 17.781], [0.641, 5.458, 23.413], [9.39, 6.745, 23.788], [0.618, 1.213, 19.724], [4.14, 3.993, 22.027], [2.37, 7.889, 20.149], [9.39, 8.124, 22.319], [2.508, 0.098, 19.914], [4.143, 9.245, 22.024], [9.39, 1.494, 23.784], [2.434, 5.368, 19.882], [2.391, 8.125, 22.318], [4.145, 1.341, 19.712], [0.641, 0.209, 23.411], [4.127, 8.045, 18.158], [4.203, 6.563, 19.686], [5.969, 10.49, 16.279], [5.889, 9.552, 23.849], [10.426, 6.104, 15.62], [9.391, 4.305, 23.842], [2.374, 2.628, 20.17], [5.869, 3.882, 18.394], [0.514, 5.039, 18.275], [0.626, 6.389, 19.773], [5.891, 1.493, 23.782], [7.641, 3.993, 22.025], [5.887, 6.744, 23.79], [7.801, 6.741, 13.394], [8.098, 1.054, 13.555], [1.901, 8.265, 15.723], [0.871, 7.634, 18.049], [0.346, 7.62, 16.33], [6.091, 8.516, 13.633], [6.059, 3.805, 16.181], [7.805, 6.055, 15.834], [4.238, 2.026, 15.253], [4.37, 6.883, 13.528], [9.525, 8.688, 16.37], [7.641, 5.049, 18.139], [0.438, 4.341, 15.731], [4.341, 0.445, 15.947], [2.176, 9.429, 14.424], [8.039, 1.514, 15.865], [7.6, 2.502, 18.204], [3.882, 9.766, 14.641], [0.621, 10.193, 18.246], [3.903, 6.601, 16.066]]}, "structure_after_r2SCAN": {"cell_angstrom": [10.5, 10.5, 29.0], "elements": "Si Si O O O Si O Si Si O O Si O O Si O O O O O O Si O O Si Si Si Si O O O Si O O O O Si O Si O O O O O Si O O O Si O O Si O Si O O Si O O O Si O Si O O O O O Si O Si O Hf O Hf O O O O O O O O O Hf Hf Hf Hf O O O O O O O Hf Hf Hf O O O O O Hf Hf O O O O Hf O Hf O O O Hf O Hf Hf O Hf O O Hf O O O O Hf Hf Hf O Hf O O O O O Hf O Hf O O O O O O O Ge Sr O Sr O O O O Ge Ge Ge Sr O O O Sr", "tags": "11010011101110000100101101000010011000100000001101111100010111110011101111111111112121212122211211222122222122221212212212121221212111212111122211111111111111111111", "positions_angstrom": [[0.887, 4.744, 12.669], [5.649, 7.477, 9.442], [6.332, 1.3, 5.151], [4.293, 2.652, 18.036], [5.314, 8.679, 8.358], [4.929, 1.329, 6.004], [4.515, 1.824, 11.835], [7.931, 3.59, 10.505], [1.155, 0.014, 12.466], [9.841, 3.925, 6.878], [6.365, 3.253, 10.727], [8.692, 0.894, 12.007], [4.466, 4.528, 11.896], [1.359, 10.039, 5.397], [8.41, 9.022, 7.345], [3.289, 8.158, 5.578], [5.456, 6.79, 6.374], [8.261, 4.95, 11.308], [3.045, 9.826, 7.59], [9.927, 9.384, 6.916], [4.253, 4.621, 14.477], [8.284, 3.799, 7.339], [2.915, 2.581, 9.904], [0.965, 3.653, 11.459], [10.483, 0.13, 6.042], [8.8, 6.303, 12.056], [7.74, 1.018, 5.925], [6.879, 6.454, 7.068], [4.402, 2.863, 6.084], [0.426, 1.409, 6.913], [2.064, 5.126, 9.707], [3.821, 6.833, 6.357], [3.861, 0.31, 5.314], [9.595, 3.694, 16.267], [0.49, 3.843, 13.952], [8.003, 7.577, 6.74], [0.567, 2.962, 7.304], [3.082, 6.84, 7.835], [1.617, 3.565, 9.992], [7.867, 2.301, 6.912], [8.279, 9.181, 8.937], [9.19, 0.723, 5.171], [6.716, 6.516, 8.688], [3.444, 5.372, 5.73], [4.472, 10.071, 8.364], [1.948, 3.514, 6.73], [7.846, 10.139, 11.325], [4.174, 0.134, 9.849], [2.856, 9.693, 5.96], [10.339, 5.932, 12.406], [8.683, 2.246, 11.056], [3.364, 5.756, 8.998], [6.404, 8.186, 10.685], [5.225, 3.369, 14.84], [8.104, 3.951, 8.931], [0.556, 2.949, 8.922], [3.469, 4.04, 6.68], [2.203, 0.681, 11.472], [7.447, 10.14, 6.707], [6.076, 3.138, 13.453], [5.378, 3.186, 11.977], [1.41, 0.41, 14.074], [3.895, 5.475, 13.084], [2.29, 5.494, 12.942], [3.98, 4.497, 8.185], [5.157, 0.792, 7.538], [4.395, 6.584, 9.956], [10.212, 0.289, 11.906], [3.464, 1.3, 10.728], [7.414, 4.981, 6.644], [7.948, 8.781, 10.469], [8.893, 7.598, 11.02], [7.754, 6.399, 19.568], [1.692, 8.932, 12.681], [7.695, 1.088, 19.483], [3.521, 0.091, 17.209], [9.675, 7.832, 19.941], [6.179, 7.778, 15.98], [7.928, 7.707, 18.016], [0.807, 2.521, 18.093], [6.021, 5.253, 19.764], [9.546, 2.537, 20.004], [2.56, 9.511, 23.655], [6.09, 7.793, 19.907], [2.557, 2.827, 22.13], [2.52, 3.874, 18.25], [6.057, 8.076, 22.135], [9.534, 9.118, 18.337], [4.308, 6.673, 21.649], [6.043, 2.536, 19.974], [9.559, 9.508, 23.66], [7.807, 9.195, 21.842], [2.557, 1.451, 23.602], [2.202, 4.232, 16.221], [7.981, 10.266, 17.819], [4.31, 0.162, 23.227], [2.545, 9.165, 18.357], [9.522, 3.813, 18.41], [2.558, 6.702, 23.605], [0.808, 9.195, 21.839], [0.811, 6.674, 21.648], [9.485, 0.064, 19.793], [0.808, 3.945, 21.837], [6.058, 2.828, 22.13], [7.809, 0.161, 23.228], [2.555, 4.26, 23.656], [7.806, 6.675, 21.649], [4.368, 5.2, 17.876], [4.307, 1.424, 21.646], [7.808, 5.411, 23.228], [0.81, 1.423, 21.644], [9.558, 2.827, 22.129], [9.5, 5.292, 19.882], [6.059, 4.256, 23.659], [5.849, 0.052, 19.155], [4.307, 5.411, 23.23], [7.809, 1.423, 21.645], [6.299, 8.916, 17.636], [0.809, 5.411, 23.227], [9.558, 6.698, 23.602], [0.785, 1.179, 19.541], [4.308, 3.945, 21.841], [2.523, 7.847, 19.966], [9.558, 8.077, 22.134], [2.673, 0.054, 19.753], [4.311, 9.198, 21.838], [9.558, 1.447, 23.598], [2.6, 5.33, 19.697], [2.559, 8.078, 22.132], [4.302, 1.302, 19.527], [0.809, 0.162, 23.226], [4.288, 8.032, 17.998], [4.364, 6.53, 19.508], [6.108, 10.507, 16.139], [6.057, 9.505, 23.664], [10.584, 6.102, 15.462], [9.559, 4.258, 23.657], [2.541, 2.587, 19.98], [6.033, 3.853, 18.244], [0.674, 5.018, 18.095], [0.793, 6.36, 19.59], [6.059, 1.445, 23.597], [7.809, 3.945, 21.84], [6.055, 6.696, 23.604], [7.913, 6.718, 13.323], [8.176, 1.025, 13.484], [2.067, 8.263, 15.561], [1.019, 7.614, 17.862], [0.501, 7.628, 16.144], [6.236, 8.548, 13.539], [6.222, 3.749, 16.047], [7.961, 6.064, 15.714], [4.321, 2.049, 15.125], [4.45, 6.929, 13.395], [9.676, 8.69, 16.178], [7.796, 5.027, 17.986], [0.588, 4.345, 15.628], [4.483, 0.471, 15.816], [2.352, 9.404, 14.247], [8.193, 1.513, 15.755], [7.773, 2.481, 18.055], [4.036, 9.795, 14.498], [0.785, 10.17, 18.074], [4.055, 6.62, 15.921]]}, "run_times": ["melt and quench of 2 cells with the learned potential PET-MAD, 64 runs (164 atoms): 3,518 to 6,139 s each on 4 vCPUs (AMD EPYC).", "r²SCAN relaxation, 128 runs (164 atoms): 112 to 991 s each on 16 vCPUs (AMD EPYC, Intel Xeon).", "HSE06 single point, 4 runs (164 atoms): 433 to 729 s each on 16 vCPUs (AMD EPYC, Intel Xeon)."]}